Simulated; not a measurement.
{"formula": "BaScMg4", "space_group": "F-43m", "property": "electric field gradients and quadrupole couplings", "method": {"name": "r²SCAN", "program": "dft", "known_error": "In our tests on 74 crystals, 83 quadrupole couplings of various elements lay typically 10% from the measured ones, and within 25% four times in five, though small ones can be far off."}, "notes": ["The gradients are for atoms at rest. Vzz is the tensor's principal value of largest size. A coupling is the size of eQVzz/h, for the isotope's tabulated quadrupole moment Q (Stone, IAEA, INDC(NDS)-0833, 2021)."], "values": {"sites": {"Ba": {"Vzz_1e21_V_per_m2": 0.0}, "Sc": {"Vzz_1e21_V_per_m2": 0.0}, "Mg": {"Vzz_1e21_V_per_m2": 0.11, "asymmetry": 0.0, "Vzz_axis": "along ⟨111⟩", "isotope": "25Mg", "quadrupole_coupling_size_MHz": 0.552, "highest_NQR_line_MHz": 0.165}}}, "structure": {"cell": {"a": 8.76}, "sites": [["Ba", "4a", 0, 0, 0], ["Sc", "4c", 0.25, 0.25, 0.25], ["Mg", "16e", 0.6236, 0.6236, 0.6236]], "relaxed_in": "r²SCAN", "starting_structure": "a calculated one from the Alexandria database"}, "ground_state": {"method": "r²SCAN", "program": "dft", "energy_above_hull_meV_per_atom": 102, "magnetic_order": "none"}, "notes_on_the_results": {"notes": ["Among the atoms of Mg, Vzz lies along 4 different directions."]}, "run_times": {"this_property": ["r²SCAN single point with electric field gradients, 2 runs (6 atoms): 21 s (11×11×11 k-mesh) and 28 s (13×13×13 k-mesh) on 4 vCPUs (Intel Xeon)."]}}